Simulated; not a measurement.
{"formula": "I", "space_group": "Cmce", "property": "orbital make-up of the electronic states", "method": {"name": "r²SCAN+rVV10, with Löwdin's projections of the states", "program": "our DFT code", "known_error": "In our tests on 61 crystals, our DFT code and VASP agreed within 0.05 eV on a centre and 1 point on a share nine times in ten, but another choice of orbitals often changes a share by 10 to 60% of itself, and typically moves a centre by 0.1 eV, or by 0.3 for an early metal's d and 0.7 for a metal's p."}, "notes": ["Our DFT code projects the states on free atoms' orbitals, made orthogonal by Löwdin's method, and our own script averages over energy, so counts and shares are approximate.", "A shell's centre is the mean energy of the middle 80% of its filled states, over all its element's atoms, and its marks are the means around their 10% and 90% points. Its count includes its share of the bonds, so a formally empty shell has one too.", "Energies are from the valence-band top, and states are counted down to −17 eV. A shell may have gaps between its marks, so its centre is a mean and needn't be a level. Weight in a distant band can pull a mark far out, and the centre too.", "The shares of the highest filled and the lowest empty state are means over any states that are degenerate with them. Those within 0.3 eV can differ, since a flatter band nearby can outweigh that state.", "The rest of the states lies in shells that aren't named, such as most elements' outer s, or in no orbital, as between the atoms.", "These states are calculated without spin–orbit coupling, which would split I 5p.", "The remaining notes are on the crystal's structure and ground state.", "With spin–orbit coupling a gap in r²SCAN+rVV10 is usually too narrow, so it needn't be nearer the real one than the gap without."], "caution": "The crystal's structure or ground state is in some doubt; see the notes after the results.", "values": {"filled_shells": {"I 5p": {"electrons_per_atom": 5.0, "centre_eV": -2.12, "lower_mark_eV": -4.5, "upper_mark_eV": -0.5}}, "shares_within_0.3_eV_of_the_valence_band_top_percent": {"I 5p": 98, "the rest": 2}, "shares_within_0.3_eV_of_the_conduction_band_bottom_percent": {"I 5p": 94, "the rest": 6}, "shares_of_the_highest_filled_state_percent": {"I 5p": 100}, "shares_of_the_lowest_empty_state_percent": {"I 5p": 94, "the rest": 6}}, "structure": {"cell": {"a": 7.337, "b": 4.545, "c": 9.757}, "sites": [["I", "8f", 0, 0.1622, 0.1207]], "relaxed_in": "r²SCAN+rVV10", "starting_structure": "a measured one from the Crystallography Open Database"}, "ground_state": {"method": "r²SCAN+rVV10", "program": "our DFT code", "energy_above_hull_meV_per_atom": 0, "magnetic_order": "none"}, "notes_on_the_results": {"notes": ["The remaining notes are on the crystal's structure and ground state.", "Learned potentials relaxed some other structures of this formula and put them higher, and DFT didn't calculate them, so one may still be lower.", "In our tests on crystals of molecules, so narrow a gap in r²SCAN+rVV10 was typically 25 to 40% narrower than HSE06's, which may itself be too narrow."]}, "run_times": {"this_property": ["Our DFT code, r²SCAN+rVV10 single point with density of states (4 atoms, 147 k-points, 1,176-point k-mesh for the density of states): 11 s on 16 vCPUs (AMD EPYC)."]}}